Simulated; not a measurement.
{"material": "amorphous La₀.₆Y₀.₄O₁.₅ on GaN", "family": "amorphous insulators on GaN and silicon carbide", "design": {"channel": "GaN", "host": "La", "guest": "Y", "share": 0.4, "nitrogen": 0}, "what": "one cell of amorphous La₀.₆Y₀.₄O₁.₅", "formula": "La23Y15O57", "method": "Quenched from the melt with the learned potential PET-MAD, which also gave the vibrations, and relaxed with its cell in r²SCAN (our DFT code). The gap with vibrations is from one snapshot, so its difference from the gap at rest is noisy. A gap is at Γ. It passes over one filled level for every 20 anions, and up to as many empty ones that are spread over fewer than ten atoms. The optical permittivity is from r²SCAN in VASP.", "check_against_measurements": {"summary": "Barriers for holes were compared with 18 photoemission values from three groups, mostly of simple oxides on GaN. A change of insulator within one group's values was 0.63 eV off, against 1.03 eV for predicting no change, but among the metal oxides alone it was hardly better than predicting no change. Barriers for electrons failed the same check (1.6 eV off, no better than no change), and oxynitrides, the interface's own dipole and the other properties are unchecked.", "properties": {"barrier for holes": {"bar": "missed, with an error in a change of 0.63 eV, where 0.5 was allowed and predicting no change gives 1.03", "least_change_taken_as_resolved": "0.65 eV"}}, "failed": {"barrier for electrons": "an error in a change of 1.63 eV, against a bar of 0.50 and 1.60 for predicting no change"}}, "known_limit": "Against 12 measured cases on GaN and SiC, ten of this method's conduction edges were within about 0.8 eV, as often high as low. MgO's was about 3 eV too low, and that of an oxide of Al and Ti 1.5 eV too high. So a change in the barrier for electrons between insulators was no better than predicting none.", "caveats": ["By our own rule, a cell is partly crystallised if its cations' strongest Bragg peak is over half a perfect crystal's. Glassy ones have 0.15 to 0.4 of it, and some lie between.", "The hybrid's gaps of these glasses can miss those of real films by about 2 eV either way. Silica's is 9.9 eV against a measured 8.9 (Afanas'ev and Stesmans, 2000), and MgO's barriers on GaN are 2.3 eV for holes and 0.1 for electrons, against a measured 1.2 and 2.8 (Supardan and colleagues, 2019)."], "quench_ps": 13.8, "partly_crystallised": true, "density_g_cm3": 5.523, "optical_permittivity_zz": 3.905, "gap_ev": {"r2scan": 3.776, "hse06": 4.756, "dielectric_dependent_pbe0": 5.544, "dielectric_dependent_pbe0_with_vibrations": 5.386}, "cations": {"La": {"anions_around": 6.174, "median_bond_angstrom": 2.443}, "Y": {"anions_around": 5.8, "median_bond_angstrom": 2.274}}, "largest_force_left_ev_angstrom": 0.038, "structure_from_learned_potential": {"lattice_angstrom": [[11.705, 0.0, 0.0], [0.0, 11.705, 0.0], [0.0, 0.0, 11.705]], "sites_fractional": [["Y", 0.0632, 0.7775, 0.7016], ["La", 0.8917, 0.2502, 0.242], ["O", 0.8504, 0.1048, 0.4169], ["La", 0.5473, 0.1429, 0.8237], ["O", 0.1014, 0.4311, 0.6166], ["O", 0.7124, 0.908, 0.1967], ["O", 0.0154, 0.2946, 0.094], ["La", 0.6139, 0.8534, 0.6084], ["O", 0.2355, 0.8419, 0.0009], ["Y", 0.3791, 0.3802, 0.8935], ["O", 0.5938, 0.3036, 0.4478], ["O", 0.7093, 0.7439, 0.7351], ["La", 0.9136, 0.5671, 0.1497], ["O", 0.8753, 0.5422, 0.9502], ["O", 0.8311, 0.4379, 0.4902], ["O", 0.9728, 0.8286, 0.8727], ["O", 0.9468, 0.3356, 0.8141], ["O", 0.3274, 0.1517, 0.4774], ["O", 0.9363, 0.634, 0.7298], ["Y", 0.5261, 0.5597, 0.08], ["La", 0.7527, 0.3847, 0.8687], ["O", 0.5246, 0.4376, 0.2357], ["La", 0.1757, 0.4032, 0.1557], ["O", 0.9295, 0.0736, 0.923], ["La", 0.9359, 0.3173, 0.6186], ["O", 0.4566, 0.7666, 0.7045], ["Y", 0.3339, 0.8538, 0.834], ["O", 0.4323, 0.7097, 0.9432], ["O", 0.5615, 0.9893, 0.4556], ["Y", 0.8226, 0.7126, 0.881], ["La", 0.0578, 0.924, 0.0256], ["Y", 0.0565, 0.2165, 0.9344], ["Y", 0.1068, 0.4966, 0.4295], ["La", 0.1642, 0.7841, 0.35], ["O", 0.4791, 0.9561, 0.1605], ["O", 0.4167, 0.2758, 0.7287], ["O", 0.7614, 0.6163, 0.2686], ["La", 0.5668, 0.8477, 0.0293], ["O", 0.667, 0.2739, 0.7031], ["O", 0.9359, 0.8976, 0.6502], ["O", 0.2715, 0.96, 0.3414], ["La", 0.5438, 0.4122, 0.6218], ["La", 0.3478, 0.0827, 0.0777], ["Y", 0.2546, 0.6574, 0.9996], ["O", 0.1995, 0.6678, 0.8132], ["O", 0.4468, 0.226, 0.9815], ["O", 0.0071, 0.7822, 0.2089], ["La", 0.1656, 0.1284, 0.3505], ["O", 0.8658, 0.1326, 0.6619], ["O", 0.6834, 0.5156, 0.7267], ["O", 0.2559, 0.2164, 0.2039], ["O", 0.7654, 0.3868, 0.1825], ["O", 0.7421, 0.9096, 0.9372], ["Y", 0.8411, 0.9835, 0.7857], ["La", 0.4058, 0.5873, 0.3529], ["Y", 0.7897, 0.0539, 0.0494], ["O", 0.3628, 0.4672, 0.5186], ["O", 0.3472, 0.4979, 0.0519], ["O", 0.6616, 0.0151, 0.6991], ["O", 0.0864, 0.1883, 0.5486], ["O", 0.2157, 0.5861, 0.2988], ["La", 0.2506, 0.2977, 0.6021], ["Y", 0.6018, 0.2843, 0.1043], ["La", 0.3068, 0.6392, 0.633], ["La", 0.8884, 0.9112, 0.3019], ["Y", 0.6915, 0.4525, 0.35], ["O", 0.1912, 0.353, 0.8953], ["O", 0.6007, 0.5837, 0.4585], ["O", 0.7188, 0.1562, 0.1915], ["O", 0.9412, 0.047, 0.1694], ["O", 0.7582, 0.7932, 0.4787], ["O", 0.4895, 0.1841, 0.2164], ["O", 0.6953, 0.1967, 0.9563], ["O", 0.4526, 0.9775, 0.9011], ["La", 0.4087, 0.293, 0.3475], ["La", 0.6444, 0.7504, 0.3232], ["La", 0.8006, 0.6197, 0.5859], ["Y", 0.591, 0.0413, 0.2726], ["O", 0.3596, 0.7504, 0.4588], ["O", 0.2053, 0.3429, 0.3895], ["O", 0.5735, 0.4245, 0.9586], ["O", 0.6582, 0.6663, 0.9766], ["O", 0.496, 0.6939, 0.2057], ["O", 0.2341, 0.8782, 0.6723], ["La", 0.0536, 0.5061, 0.8481], ["La", 0.3577, 0.9517, 0.509], ["O", 0.1169, 0.6767, 0.5236], ["La", 0.6942, 0.1493, 0.5455], ["O", 0.0045, 0.4478, 0.2784], ["Y", 0.5568, 0.6391, 0.8125], ["Y", 0.9763, 0.0398, 0.5452], ["O", 0.4226, 0.519, 0.7573], ["O", 0.1707, 0.0789, 0.9814], ["O", 0.1003, 0.5586, 0.0438], ["O", 0.054, 0.947, 0.4047]]}, "structure_after_r2scan": {"lattice_angstrom": [[11.879, -0.12, -0.047], [-0.12, 11.963, 0.494], [-0.047, 0.494, 11.533]], "sites_fractional": [["Y", 0.0729, 0.7698, 0.6641], ["La", 0.8913, 0.2396, 0.2563], ["O", 0.8621, 0.0992, 0.4269], ["La", 0.557, 0.1322, 0.8408], ["O", 0.11, 0.4254, 0.611], ["O", 0.723, 0.9158, 0.1951], ["O", 0.0073, 0.3083, 0.0977], ["La", 0.622, 0.8583, 0.5926], ["O", 0.2114, 0.8284, 0.9707], ["Y", 0.379, 0.3735, 0.8949], ["O", 0.5862, 0.3075, 0.4579], ["O", 0.7097, 0.7436, 0.7269], ["La", 0.9122, 0.5234, 0.1416], ["O", 0.8719, 0.5212, 0.9405], ["O", 0.8124, 0.4275, 0.5083], ["O", 0.8943, 0.8361, 0.9325], ["O", 0.9471, 0.3312, 0.8125], ["O", 0.318, 0.1445, 0.4802], ["O", 0.9386, 0.6381, 0.7194], ["Y", 0.5184, 0.5575, 0.0723], ["La", 0.7524, 0.379, 0.8622], ["O", 0.5284, 0.4349, 0.2333], ["La", 0.1807, 0.3997, 0.1545], ["O", 0.9252, 0.0739, 0.9296], ["La", 0.9438, 0.3136, 0.6158], ["O", 0.4607, 0.774, 0.6934], ["Y", 0.332, 0.8537, 0.8234], ["O", 0.425, 0.712, 0.9359], ["O", 0.5572, 0.0065, 0.4575], ["Y", 0.8224, 0.6904, 0.8704], ["La", 0.0472, 0.9178, 0.0283], ["Y", 0.0522, 0.2142, 0.953], ["Y", 0.1286, 0.4993, 0.4218], ["La", 0.171, 0.7926, 0.3408], ["O", 0.4807, 0.9505, 0.1577], ["O", 0.4099, 0.2827, 0.7314], ["O", 0.7919, 0.5967, 0.274], ["La", 0.5582, 0.8511, 0.0225], ["O", 0.6604, 0.2694, 0.7099], ["O", 0.955, 0.9003, 0.6924], ["O", 0.2673, 0.9766, 0.3189], ["La", 0.5398, 0.4126, 0.6257], ["La", 0.3436, 0.0813, 0.0892], ["Y", 0.2452, 0.6514, 0.9878], ["O", 0.1904, 0.6598, 0.7962], ["O", 0.4534, 0.2215, 0.985], ["O", 0.02, 0.8229, 0.2174], ["La", 0.1632, 0.13, 0.3496], ["O", 0.8677, 0.1304, 0.668], ["O", 0.6766, 0.5216, 0.7237], ["O", 0.2583, 0.2208, 0.1997], ["O", 0.7664, 0.3802, 0.1931], ["O", 0.6836, 0.9848, 0.933], ["Y", 0.8289, 0.9815, 0.8027], ["La", 0.4134, 0.5978, 0.3484], ["Y", 0.7872, 0.0645, 0.0599], ["O", 0.3607, 0.4812, 0.5206], ["O", 0.3427, 0.4948, 0.0467], ["O", 0.6614, 0.0119, 0.6898], ["O", 0.087, 0.1914, 0.5477], ["O", 0.224, 0.6042, 0.2854], ["La", 0.2539, 0.293, 0.5988], ["Y", 0.6032, 0.2865, 0.1096], ["La", 0.3141, 0.6395, 0.6295], ["La", 0.8969, 0.9254, 0.3219], ["Y", 0.6911, 0.4458, 0.3537], ["O", 0.1903, 0.3485, 0.9058], ["O", 0.6088, 0.582, 0.4456], ["O", 0.718, 0.1546, 0.2044], ["O", 0.9445, 0.0673, 0.1824], ["O", 0.7637, 0.7952, 0.4641], ["O", 0.4907, 0.1749, 0.2234], ["O", 0.6998, 0.2148, 0.9704], ["O", 0.434, 0.9773, 0.8979], ["La", 0.4164, 0.2853, 0.3459], ["La", 0.6798, 0.7337, 0.294], ["La", 0.7934, 0.6131, 0.5783], ["Y", 0.5916, 0.0301, 0.2713], ["O", 0.3637, 0.7536, 0.4468], ["O", 0.2282, 0.3533, 0.3805], ["O", 0.5729, 0.4288, 0.9623], ["O", 0.6554, 0.6709, 0.9693], ["O", 0.5175, 0.6908, 0.1937], ["O", 0.2386, 0.8726, 0.6541], ["La", 0.0537, 0.496, 0.8399], ["La", 0.3574, 0.9505, 0.4973], ["O", 0.1236, 0.6744, 0.5125], ["La", 0.6968, 0.1568, 0.5514], ["O", 0.0143, 0.4316, 0.295], ["Y", 0.5563, 0.6434, 0.8075], ["Y", 0.9846, 0.0401, 0.5676], ["O", 0.4252, 0.5219, 0.76], ["O", 0.1628, 0.0783, 0.0038], ["O", 0.0949, 0.5525, 0.0347], ["O", 0.0605, 0.9368, 0.4396]]}, "run_times": ["r²SCAN and HSE06 on the channel's crystal in our DFT code (4 atoms): 11 s on 16 vCPUs (Intel Xeon).", "melt, quench and vibrations of the glass with PET-MAD, 6 runs (95 atoms): 1,026 to 1,241 s each on 4 vCPUs (AMD EPYC, Intel Xeon).", "r²SCAN relaxation of the glass in our DFT code, 6 runs (95 atoms): 117 to 526 s each on 16 vCPUs (AMD EPYC).", "levels of the glass in our DFT code, once with HSE06 and twice with dielectric-dependent PBE0, 6 runs (95 atoms): 269 to 451 s each on 16 vCPUs (AMD EPYC).", "melt and quench of the insulator on the channel with PET-MAD, 10 runs (277 atoms): 645 to 2,089 s each on 16 vCPUs (AMD EPYC, Intel Xeon).", "r²SCAN relaxation of the stack in our DFT code, 10 runs (367 atoms): 422 to 1,436 s each on 16 vCPUs (AMD EPYC, Intel Xeon)."]}